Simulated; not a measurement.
{"material": "amorphous Ge₂₂Sb₉Te₄₅Se₂₄", "nominal_atomic_percent": {"Ge": 22.0, "Sb": 9.0, "Se": 24.0, "Te": 45.0}, "how_its_cells_were_made": "A learned potential (a NEP) cooled 6 melts of about 99 atoms (starting temperature 1200 K) at 0.7 K/ps, under 0.3 GPa, and another, PET-MAD, annealed them. VASP, in r²SCAN+rVV10 without spin, then relaxed each glass's atoms and volume at 0 K. The melts were cooled under a load, which was chosen to bring six trial glasses near their measured densities. So fast a quench leaves more disorder than a real glass has, and the composition may really crystallise or unmix.", "cell": "Number 1 of 6. One cell's values scatter about the glass's.", "atoms_in_the_cell": {"Ge": 21, "Sb": 8, "Se": 23, "Te": 43}, "structure": {"method": "A learned potential's quench, last relaxed in r²SCAN+rVV10 by our DFT code.", "cubic_cell_side_angstrom": 14.665, "positions_angstrom": {"Ge": [[6.37, 12.58, 3.79], [14.6, 2.59, 1.24], [4.08, 13.31, 14.06], [6.08, 0.46, 10.53], [9.46, 11.86, 5.72], [10.36, 7.04, 10.3], [12.41, 1.57, 12.85], [14.32, 2.28, 4.36], [7.88, 9.78, 8.5], [10.58, 6.89, 14.04], [0.14, 0.08, 10.18], [0.98, 10.12, 5.94], [9.02, 0.16, 12.28], [6.93, 13.67, 8.46], [0.25, 11.12, 9.6], [14.09, 3.73, 8.81], [11.22, 0.69, 9.48], [2.99, 4.96, 8.48], [4.08, 11.6, 6.21], [6.36, 13.72, 0.37], [10.94, 0.85, 5.49]], "Sb": [[12.68, 9.29, 1.2], [2.54, 2.53, 0.49], [4.66, 2.26, 9.04], [7.09, 6.14, 9.27], [13.59, 8.73, 11.59], [1.6, 3.53, 12.22], [0.6, 11.88, 13.7], [5.81, 1.71, 3.36]], "Se": [[1.73, 12.97, 10.0], [13.1, 14.19, 8.62], [11.53, 5.95, 12.1], [11.7, 2.61, 10.84], [9.7, 5.26, 8.96], [13.88, 10.83, 7.42], [13.63, 0.82, 2.59], [5.56, 10.46, 4.42], [13.05, 3.4, 14.19], [4.56, 14.05, 3.35], [7.72, 12.41, 1.86], [10.49, 0.74, 14.14], [7.79, 1.97, 11.47], [13.18, 11.31, 11.24], [7.69, 13.49, 5.57], [10.35, 13.6, 10.78], [1.23, 9.1, 10.28], [9.76, 11.15, 7.96], [11.9, 8.62, 9.43], [14.19, 0.04, 12.53], [1.29, 1.99, 9.47], [12.61, 2.45, 6.01], [2.91, 9.64, 7.16]], "Te": [[0.49, 5.51, 10.63], [0.38, 8.15, 4.28], [4.25, 7.33, 9.27], [13.13, 12.43, 0.98], [4.77, 0.14, 7.22], [1.54, 12.02, 4.23], [3.07, 7.49, 4.09], [3.53, 3.33, 3.0], [7.62, 7.98, 1.24], [11.83, 9.07, 4.6], [0.85, 4.95, 6.71], [13.66, 6.86, 7.83], [6.64, 3.77, 7.55], [10.21, 3.85, 2.79], [5.71, 11.25, 8.78], [10.92, 9.54, 13.56], [6.6, 1.64, 0.61], [8.79, 5.45, 4.55], [11.76, 13.02, 5.3], [0.57, 13.81, 6.16], [6.54, 6.28, 3.09], [4.43, 10.41, 1.38], [7.3, 7.77, 6.94], [4.44, 4.09, 11.98], [3.66, 7.72, 1.46], [1.89, 1.39, 5.42], [3.93, 0.41, 12.15], [11.59, 6.65, 6.04], [7.56, 12.8, 12.86], [2.01, 13.66, 0.91], [9.43, 1.31, 3.39], [10.76, 12.46, 14.32], [1.75, 5.21, 14.58], [4.09, 6.83, 11.99], [9.54, 1.41, 7.65], [0.54, 9.15, 14.58], [12.13, 6.41, 1.34], [9.2, 9.8, 4.13], [14.6, 4.5, 3.03], [4.51, 4.83, 6.13], [8.3, 8.69, 10.9], [3.89, 10.8, 13.27], [8.12, 6.19, 13.88]]}}, "density": {"method": "The volume that VASP's r²SCAN+rVV10 gave after the learned potential's quench.", "known_error": "It was about 4% under the measured density in 32 chalcogenide glasses and films.", "g_per_cm3": 5.16}, "thermal_conductivity": {"method": "Calculated by the harmonic theory of Allen and Feldman, in r²SCAN+rVV10 without spin, by our plane-wave PAW DFT code. That relaxed the cell's atoms again at its volume, to 0.003 eV/Å, and found its force constants by perturbation theory, at 300 eV and Γ. They were interpolated to 4×4×4 wavevectors, with the long-ranged forces of the Born charges. A mode's diffusivity sums its couplings to the others by the heat flux, and we gave that sum's delta function a Gaussian's standard deviation of 0.32 meV, which is four spacings of the lower half of the modes. The modes have Bose–Einstein statistics, and the structure is frozen at every temperature. Anharmonicity, the long free paths of sound waves, any electrons' heat and a film's interfaces are left out.", "known_error": "It usually reads low, and it failed its check on changes. For about 35 chalcogenide glasses and films at room temperature, it gave a median of about 0.75 of the measured value, and 0.6 to 1.15 for eight in ten. Most bulk selenides read about 0.7, as did Ge₂Sb₂Te₅, the best-measured film, while one laboratory's films and two Te-rich glasses mostly read high. It followed the changes among bulk Ge–Ga–Se glasses, but among like tellurides it did worse than assuming none. Other temperatures are unchecked, and many such glasses soften or crystallise below 600 K.", "at_300_k_w_per_m_k": 0.138, "along_x_y_and_z_at_300_k_w_per_m_k": [0.144, 0.127, 0.141], "by_temperature_w_per_m_k": {"100 K": 0.129, "150 K": 0.134, "200 K": 0.136, "250 K": 0.137, "300 K": 0.138, "400 K": 0.138, "500 K": 0.138, "600 K": 0.139}}, "dielectric_response": {"method": "Perturbation theory in r²SCAN+rVV10 by our DFT code, on one shifted k-point, with the ions' part from the harmonic modes at Γ. One soft mode can dominate that part in a cell.", "known_error": "These weren't checked against measurements, and defect levels in a quenched cell's gap can inflate them. In 99 chalcogenide cells the electronic constant was a median 6% above that of a method in VASP, and the static one 9%. In this cell, the program warned that the k-points may be too few for this response.", "electronic_dielectric_constant": 13.2, "static_dielectric_constant": 24.3, "mean_born_charges_e": {"Ge": 2.44, "Sb": 2.74, "Se": -1.8, "Te": -0.74}}, "run_times": ["r²SCAN+rVV10 relaxation, perturbation theory with a field and Allen–Feldman sums in our DFT code (95 atoms): 1,086 s on 16 vCPUs (AMD EPYC)."]}